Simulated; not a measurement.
{"formula": "Ag6Al", "space_group": "C2/m", "property": "orbital make-up of the electronic states", "method": {"name": "r²SCAN, with Löwdin's projections of the states", "program": "our DFT code", "known_error": "In our tests on 61 crystals, our DFT code and VASP agreed within 0.05 eV on a centre and 1 point on a share nine times in ten, but another choice of orbitals often changes a share by 10 to 60% of itself, and typically moves a centre by 0.1 eV, or by 0.3 for an early metal's d and 0.7 for a metal's p."}, "notes": ["Our DFT code projects the states on free atoms' orbitals, made orthogonal by Löwdin's method, and our own script averages over energy, so counts and shares are approximate.", "A shell's centre is the mean energy of the middle 80% of its filled states, over all its element's atoms, and its marks are the means around their 10% and 90% points. Its count includes its share of the bonds, so a formally empty shell has one too.", "Energies are from the Fermi level, and states are counted down to −12 eV, or −17 for Al 3p. A shell may have gaps between its marks, so its centre is a mean and needn't be a level. Weight in a distant band can pull a mark far out, and the centre too.", "Densities of states are of both spins, and are converged to about 5%, except beside narrow peaks and in dips. Those at the Fermi level are averaged over about 0.1 eV, so beside a steep edge they take in its tail."], "caution": "Some of these results are doubtful; see the notes after them.", "structure": {"cell": {"a": 9.071, "b": 4.123, "c": 6.4, "beta": 97.86}, "sites": [["Ag", "4i", 0.1433, 0, 0.421], ["Ag", "4i", 0.2819, 0, 0.8599], ["Ag", "4i", 0.4333, 0, 0.2816], ["Al", "2a", 0, 0, 0]], "relaxed_in": "r²SCAN", "starting_structure": "a calculated one from the Alexandria database"}, "values": {"filled_shells": {"Ag 4d": {"electrons_per_atom": 9.8, "centre_eV": -5.01, "lower_mark_eV": -6.4, "upper_mark_eV": -3.7}, "Al 3p": {"electrons_per_atom": 2.7, "centre_eV": -3.44, "lower_mark_eV": -6.6, "upper_mark_eV": -0.5}}, "states_at_the_fermi_level_per_eV_per_atom": 0.26, "mean_states_per_eV_per_atom_in_ranges_from_the_fermi_level": {"−1.5 to 0 eV": 0.28, "−0.3 to 0 eV": 0.26, "0 to 0.3 eV": 0.26, "0 to 1.5 eV": 0.26}, "shares_at_the_fermi_level_percent": {"Al 3p": 28, "Ag 4d": 14, "the rest": 57}, "states_at_the_fermi_level_per_eV_per_atom_of_its_element": {"Ag 4d": 0.044, "Al 3p": 0.51}}, "ground_state": {"method": "r²SCAN", "program": "our DFT code", "energy_above_hull_meV_per_atom": 27, "magnetic_order": "none"}, "notes_on_the_results": {"notes": ["Within 1.5 eV of the Fermi level the density of states, per eV and atom and averaged over about 0.1 eV, is highest (0.29) at −0.40 eV. Within 1.5 eV of the Fermi level it is lowest (0.23) at the upper end of that range.", "The rest of the states lies in shells that aren't named, such as most elements' outer s, or in no orbital, as between the atoms. At the Fermi level it is so large that the named shells are a poor description. Most metals' empty p shells aren't projected on, so their neighbours' counts and shares take in part of that weight."]}, "run_times": {"this_property": ["Our DFT code, r²SCAN single point with density of states (7 atoms, 600 k-points, 3,564-point k-mesh for the density of states): 23 s on 16 vCPUs (AMD EPYC)."]}}